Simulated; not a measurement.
{"formula": "LaMgPd", "space_group": "P-62m", "property": "surface energy and work function", "of": {"face": "(0 0 0 1)", "terminations": ["Mg3Pd2, with La3Pd at 2.07 Å beneath it as cut", "La3Pd, with Mg3Pd2 at 2.07 Å beneath it as cut"]}, "method": {"name": "r²SCAN on a slab", "program": "dft", "known_error": "In our r²SCAN tests, work functions were 0.2 eV too low on average and up to 0.7 (37 faces of 16 crystals), and five elements' mean surface energies within 21% of measurement; compounds' are untested."}, "notes": ["The surface stress is rough: in our test on one face of a metal, it went from 0.8 to 1.9 N/m with the mesh and the thickness.", "The cut breaks 17.2 La–Mg (3.41 to 3.50 Å), 11.5 La–Pd (3.12 Å) and 5.7 Mg–Pd (2.75 Å) bonds per nm², for the two new faces together.", "The slab's two sides differ, so its energy and stress are their means, and any pair of numbers is in the order of the terminations.", "The slab is bare and stoichiometric. A learned potential (PET-OMat) chose its cut and starting positions, from which r²SCAN relaxed it, with its middle held. A reconstruction may have been missed, and no other thickness was tried."], "structure": {"cell": {"a": 7.764, "c": 4.145}, "sites": [["La", "3f", 0.4181, 0, 0], ["Mg", "3g", 0.7673, 0, 0.5], ["Pd", "1a", 0, 0, 0], ["Pd", "2d", "1/3", "2/3", 0.5]], "relaxed_in": "r²SCAN", "starting_structure": "a calculated one from the Materials Project", "slab": {"atoms": 27, "thickness_A": 12.4, "surface_cell": {"a": 7.76, "b": 7.76, "gamma": 120.0}}}, "values": {"mean_surface_energy_J_per_m2": 1.03, "work_function_eV": [3.46, 2.8], "mean_tensile_surface_stress_averaged_over_directions_N_per_m": 1.1, "outer_atoms_move_out_from_slab_middle_A": [{"Mg": 0.08, "Pd": -0.26}, {"La": -0.1, "Pd": -0.16}]}, "ground_state": {"method": "r²SCAN", "program": "dft", "energy_above_hull_meV_per_atom": 0, "magnetic_order": "none"}, "notes_on_the_results": {"notes": ["The remaining notes are on the crystal's structure and ground state.", "An estimate puts this formula's other structure higher. It rests on a stored DFT result in the DFT code's r²SCAN+rVV10, shifted by a fit to the scale of the DFT code's r²SCAN. Only the shift depends on a structure that a learned potential relaxed."]}, "run_times": {"this_property": ["The learned potential PET-OMat, first guess at the structure, which DFT may not use (9 atoms): 9 s on 4 vCPUs (AMD EPYC).", "The learned potential PET-OMat, screening and relaxations of candidate slabs, 3 runs (at most 112 atoms): from 35 s (1 face) to 4.9 min (10 faces) on 16 vCPUs (AMD EPYC), summing to 6.7 min.", "r²SCAN relaxation in a fixed cell, 4 runs (cell with vacuum): from 39 s (27 atoms, 25 k-points, 4 steps) to 7.5 min (54 atoms, 18 k-points, 8 steps) on 16 vCPUs (AMD EPYC), summing to 9.5 min.", "r²SCAN single point, 5 runs: from 40 s (27 atoms, 49 k-points, cell with vacuum) to 4.9 min (54 atoms, 42 k-points, cell with vacuum) on 16 vCPUs (AMD EPYC), summing to 8.1 min.", "r²SCAN single point, 3 runs (9 atoms): from 37 s (784 k-points) to 2.4 min (1,190 k-points) on 4 vCPUs (AMD EPYC), summing to 5.1 min.", "Together these used 6.8 vCPU-hours.", "These runs were for 4 cuts of its faces together."]}}